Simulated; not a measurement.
{"formula": "Rb2NaScI6", "space_group": "Fm-3m", "property": "refractive index and optical absorption", "method": {"name": "r²SCAN+rVV10 by independent particles, moved to HSE06's gap, without excitons, local fields, phonons or spin–orbit coupling", "program": "dft", "known_error": "In our tests on 54 crystals with direct gaps over 1.2 eV, it missed the refractive index measured below the gap by 3% on average, while Abbe numbers were about a quarter too high, and absorption near the edge was often only half the measured."}, "notes": ["If p, d or f levels of I form a band edge, spin–orbit coupling mixes them, which can brighten a weak or forbidden transition, though not one that parity forbids.", "The onsets share the error of HSE06's gap. In our tests on 150 semiconductors to which it gave 1 to 4 eV, HSE06 missed the measured gap by 0.3 eV on average, and was up to about 1 eV too narrow in ionic ones.", "The remaining notes are on the crystal's structure and ground state.", "The gap of a halide in r²SCAN+rVV10 is typically 25 to 35% too narrow, by our tests.", "With spin–orbit coupling a gap in r²SCAN+rVV10 is usually too narrow, so it needn't be nearer the real one than the gap without."], "caution": "Some of these results are doubtful; see the notes after them.", "structure": {"cell": {"a": 11.816}, "sites": [["Rb", "8c", 0.25, 0.25, 0.25], ["Na", "4a", 0, 0, 0], ["Sc", "4b", 0.5, 0.5, 0.5], ["I", "24e", 0.2578, 0, 0]], "relaxed_in": "r²SCAN+rVV10", "starting_structure": "a calculated one from the Materials Project"}, "values": {"refractive_index_at_long_wavelengths": 1.93, "electronic_permittivity": 3.72, "refractive_index_at_589_nm": 2.01, "abbe_number": 14, "onset_of_direct_absorption_at_1_per_μm_eV": 3.49, "onset_above_band_gap_eV": 0.14, "onset_of_direct_absorption_at_10_per_μm_eV": 3.77, "direct_absorption_at_589_nm_per_μm": 0, "efficiency_of_an_ideal_solar_cell_0.5_μm_thick_by_direct_absorption_percent": 1.4}, "ground_state": {"method": "r²SCAN+rVV10", "program": "dft", "energy_above_hull_meV_per_atom": 37, "magnetic_order": "none"}, "notes_on_the_results": {"notes": ["Every transition is moved up by 0.81 eV, which makes the least direct gap 3.35 eV, as in HSE06. That is also its band gap.", "The transition across r²SCAN+rVV10's least direct gap, at Γ, is forbidden or nearly so: its Kane energy 2|p|²/m is under 0.01 eV. The first transition at that point whose mean Kane energy is 1 eV or more lies 0.37 eV higher.", "Up to 10 eV, the mean ε₂, smoothed by 0.1 eV, has peaks of 4.9 at 4.0 eV, 2.3 at 5.0 eV, 3.1 at 6.5 eV and 6.2 at 7.7 eV.", "Spin–orbit coupling, which is left out, narrows the least direct gap by 0.22 eV, and may move the onsets by as much."]}, "run_times": {"this_property": ["HSE06 single point with band energies (10 atoms, 3×3×3 k-mesh, bands at 3 k-points): 34 s on 16 vCPUs (Intel Xeon).", "r²SCAN+rVV10 single point with independent-particle optics (10 atoms, 4×4×4 k-mesh, 144 bands, k·p interpolation between the k-points): 52 s on 4 vCPUs (Intel Xeon).", "r²SCAN+rVV10 single point with independent-particle optics (10 atoms, 4×4×4 k-mesh, 1 k-point for the optics, 32 empty bands): 44 s on 4 vCPUs (Intel Xeon).", "Together these used 15 vCPU-minutes."]}}